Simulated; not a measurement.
{"formula": "Ca12Al14O33", "space_group": "I-4", "property": "relaxed structure and ground state", "method": {"name": "r²SCAN+rVV10", "program": "dft", "in_general": "The crystal is relaxed with density functional theory in a plane-wave PAW code, using r²SCAN+rVV10, with spin. That is r²SCAN, a meta-GGA functional, with the nonlocal rVV10 term for dispersion forces. DFT starts from a learned potential's guess (PET-MAD or PET-OMat) where that lies near the starting structure, and from the starting structure too where the guess goes far. A few collinear magnetic orders are tried wherever a moment survives, and the relaxation keeps the starting symmetry unless such an order lowers it. All this is at 0 K, for perfectly ordered crystals, without zero-point energy, spin–orbit coupling or a Hubbard U.", "caveats": ["The real crystal has an extra oxide ion in a sixth of its cages, at random. This is an ordered model of it."]}, "values": {"volume_Å3_per_atom": 14.43, "density_g_per_cm3": 2.71, "formation_energy_eV_per_atom": -3.324, "cohesive_energy_eV_per_atom": 6.26, "band_gap_eV": 2.09, "least_direct_gap_eV": 2.09, "magnetic_order": "none"}, "structure": {"cell": {"a": 11.972, "c": 11.876}, "sites": [["Ca", "4e", 0, 0, 0.3206], ["Ca", "4f", 0, 0.5, 0.5147], ["Ca", "8g", 0.111, 0.2469, 0.1224], ["Ca", "8g", 0.1354, 0.7546, 0.6231], ["Al", "2a", 0, 0, 0], ["Al", "2c", 0, 0.5, 0.25], ["Al", "8g", 0.0163, 0.769, 0.8566], ["Al", "8g", 0.0182, 0.7305, 0.3923], ["Al", "8g", 0.126, 0.2504, 0.6257], ["O", "2b", 0, 0, 0.5], ["O", "8g", 0.0355, 0.1914, 0.7232], ["O", "8g", 0.0374, 0.3082, 0.5248], ["O", "8g", 0.0585, 0.5971, 0.3411], ["O", "8g", 0.0596, 0.893, 0.9208], ["O", "8g", 0.0678, 0.3184, 0.9364], ["O", "8g", 0.069, 0.1935, 0.3064], ["O", "8g", 0.1472, 0.7112, 0.8154], ["O", "8g", 0.1536, 0.7795, 0.4277]], "relaxed_in": "r²SCAN+rVV10", "starting_structure": "a calculated one from the Alexandria database", "before_relaxation": {"space_group": "I-4", "cell": {"a": 12.117, "c": 12.015}, "sites": [["Ca", "4e", 0, 0, 0.3227], ["Ca", "4f", 0, 0.5, 0.5141], ["Ca", "8g", 0.1116, 0.2468, 0.1232], ["Ca", "8g", 0.1354, 0.7535, 0.6234], ["Al", "2a", 0, 0, 0], ["Al", "2c", 0, 0.5, 0.25], ["Al", "8g", 0.0167, 0.7694, 0.857], ["Al", "8g", 0.0179, 0.7304, 0.3927], ["Al", "8g", 0.1258, 0.2504, 0.6257], ["O", "2b", 0, 0, 0.5], ["O", "8g", 0.0352, 0.1921, 0.7234], ["O", "8g", 0.037, 0.3082, 0.5253], ["O", "8g", 0.0578, 0.5972, 0.3412], ["O", "8g", 0.0599, 0.8933, 0.9209], ["O", "8g", 0.0672, 0.3179, 0.9366], ["O", "8g", 0.0697, 0.1941, 0.3074], ["O", "8g", 0.1475, 0.7116, 0.8161], ["O", "8g", 0.1533, 0.7797, 0.4272]]}}, "notes_on_the_results": {"notes": ["Relaxed Ca₁₂Al₁₄O₃₃: space group I-4, 59 atoms in the primitive cell, 14.43 Å³ per atom, 2.71 g/cm³", "Neighbours: Ca1 has 5 O (1 at 2.13, 2 at 2.39 and 2 at 2.47 Å) [distorted CaO₅ square pyramid; 2 more O at 3.22 Å]. Ca2, Ca3 and Ca4 have 6 O at 2.30 to 2.55 Å [distorted CaO₆ trigonal prism]. Al1, Al2, Al3, Al4 and Al5 have 4 O at 1.72 to 1.78 Å [AlO₄ tetrahedron, angles 97 to 121°]. O1 has 2 Ca at 2.13 Å (180° apart). O2, O3, O4, O8 and O9 have 2 Al at 1.74 to 1.78 Å (135 to 138° apart) and 2 Ca at 2.34 to 2.55 Å. O5 has 2 Al at 1.74 and 1.75 Å (138° apart) and 1 Ca at 2.30 Å. O6 and O7 have 1 Al at 1.72 to 1.73 Å and 3 Ca at 2.33 to 2.47 Å. The shortest Ca–Al distance is 3.09 Å, Al–Al 3.24 Å and Ca–Ca 3.42 Å.", "Formation energy: −3.324 eV per atom, from fcc Ca (space group Fm-3m), fcc Al (space group Fm-3m) and O₂ molecules.", "Magnetism: no moments survive from a start with parallel spins.", "Band gap (r²SCAN+rVV10): 2.09 eV, direct, at Γ."]}, "run_times": {"this_calculation": ["The learned potential PET-MAD, first guess at the structure, which DFT may not use (59 atoms): 22 s on 4 vCPUs (AMD EPYC).", "r²SCAN+rVV10 single point, 2 runs (59 atoms): 18 s (16 k-points, spin-polarised) and 23 s (4×4×4 k-mesh) on 16 vCPUs (AMD EPYC).", "r²SCAN+rVV10 relaxation (59 atoms, 16 k-points, 5 steps): 15 s on 16 vCPUs (AMD EPYC).", "r²SCAN+rVV10 single point with band energies, 2 runs (59 atoms, 16 k-points): 12 s (bands at 3 k-points) and 29 s (bands at 14 k-points) on 16 vCPUs.", "Together these used 27 vCPU-minutes."]}}